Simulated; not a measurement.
{"formula": "Co2Ge3Te3", "space_group": "R-3", "property": "point defect", "of": {"defect": "Sb on Te's site", "site": ["Te", "18f", 0.0545, 0.601, 0.6014]}, "method": {"name": "r²SCAN supercell at one k-point, searched from several starting structures in PBEsol, corrected for its size, and set against HSE06's band edges", "program": "VASP 6.6.1, with our DFT code for the band edges and the permittivity, and pydefect 0.10.1 for the correction", "known_error": "Twenty-four acceptors' levels were 0.26 eV from measured ones on average, and mostly too deep; formation energies were 0.5 eV off for Schottky and Frenkel pairs, nearly all in halides, and a like calculation of neutral oxygen vacancies was 0.8 eV off."}, "caution": "Some of these results are doubtful; see the notes after them.", "structure": {"cell": {"a": 12.328, "c": 15.104}, "sites": [["Co", "6c", 0, 0, 0.2444], ["Co", "18f", 0.0013, 0.499, 0.2472], ["Ge", "18f", 0.0052, 0.8407, 0.1609], ["Ge", "18f", 0.0509, 0.782, 0.4488], ["Te", "18f", 0.018, 0.1791, 0.3344], ["Te", "18f", 0.0545, 0.601, 0.6014]], "relaxed_in": "r²SCAN", "starting_structure": "a calculated one from the Materials Project"}, "values": {"host_band_gap_eV": 1.1, "stable_charges": [1, -1], "further_charges_may_be_stable": true, "transition_levels": [{"charges": "+1/-1", "above_valence_band_eV": 0.01, "below_conduction_band_eV": 1.09}], "formation_energy_with_fermi_level_at_valence_band_top_eV": {"+1": 0.62, "-1": 0.64}, "formation_energy_with_fermi_level_in_mid_gap_eV": 0.09, "growth_for_these_energies": {"favours_the_defect": "most", "chemical_potentials_from_elements_at_0_K_eV": {"Sb": -0.12, "Te": -0.25}, "in_equilibrium_with": ["elemental Ge", "solid CoGe (structure by analogy)", "solid CoSb₃ from the Materials Project"]}}, "ground_state": {"method": "r²SCAN", "program": "our DFT code", "energy_above_hull_meV_per_atom": 0, "magnetic_order": "none"}, "notes_on_the_results": {"notes": ["Charges from +1 to −1 were calculated, in a supercell of 64 atoms whose images lie 12.3 Å apart. There, at one mean-value k-point, away from Γ, VASP relaxed ten defect structures with PBEsol, and then, with r²SCAN, the best at each charge that the defect held. A relaxation stops, often at its first step in the second functional, once it is predicted to gain under 4 meV more in the first or 8 meV in the second, and that gain is counted. One that runs out of steps may have up to 50 meV left. The size correction (after Kumagai and Oba) uses a static permittivity of 30. Of two sites it is on the one that is lowest at a charge of −1, by 0.01 eV in PBEsol. Its other charges were started only there, and on another site its levels may differ.", "Aligned by the mean electrostatic potential, HSE06's valence-band top lies 0.13 eV below r²SCAN's, and its conduction-band bottom 0.28 eV above r²SCAN's, whose gap is 0.68 eV with the supercell's settings. These values leave out spin–orbit coupling, which narrows the ground state's gap by 0.02 eV. Unless it is said below, a deep level stays put while those edges move, so its depth changes by that edge's shift.", "The level (+1/−1) takes more than one electron at once, but there the charge 0 lies 0.01 eV higher by a hydrogen-like estimate, so near that a negative U isn't shown.", "At a charge of −1, it has 2 Co at 2.54 Å and 2 Ge at 2.71 to 2.83 Å, where Te had 2 Co at 2.53 Å and 2 Ge at 2.75 to 2.93 Å. At a charge of +1, it has 2 Co at 2.43 Å and 1 Ge at 2.68 Å, where Te had 2 Co at 2.53 Å and 2 Ge at 2.75 to 2.93 Å (of which 1 Ge is now 3.78 Å away), and lies 0.5 Å off the site.", "With the Fermi level less than 0.46 eV below the conduction-band bottom its energy is below zero, so it would form until it had pushed the Fermi level back.", "The level (+1/−1) lies so near the valence-band top that the charge +1 may not be stable. Only the nearest neighbours are listed, so longer bonds may be left out. HSE06 may make the gap of a non-magnetic compound of Co far too wide, as it does pyrite's by over 1 eV, so levels may lie nearer one edge or both than is given. The edges' error also passes into the formation energies of charged states, and of those with a shallow or localised carrier.", "The remaining notes are on the crystal's structure and ground state.", "Without spin–orbit coupling, a narrow gap in r²SCAN of a compound of Sb, Te, Hg or Tl can be too wide as well as too narrow."]}, "run_times": {"this_property": ["Our DFT code, HSE06 single point with band energies (32 atoms, 3×3×3 k-mesh, bands at 4 k-points): 8.6 min on 32 vCPUs (AMD EPYC).", "Our DFT code, HSE06 single point (32 atoms, 3×3×3 k-mesh): 4.8 min on 32 vCPUs (AMD EPYC).", "Our DFT code, r²SCAN single point with band energies (32 atoms, 32 k-points, bands at 4 k-points): 13 s on 16 vCPUs (AMD EPYC).", "Our DFT code, r²SCAN DFPT Γ-point phonons, permittivity and Born charges with their ground state (32 atoms, 54 k-points, further k-points of its own for the field's response): 16 min on 16 vCPUs (AMD EPYC).", "pydefect, finite-size charge corrections, 9 runs: 2 to 3 s each on 4 vCPUs (AMD EPYC), summing to 19 s.", "Its runs, timed or not, include those on the perfect crystal, and any on an element, but not those behind its hull of competing phases."]}}